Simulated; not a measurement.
{"formula": "Ag2CO3", "space_group": "P2_1/m", "property": "infrared spectrum", "method": {"name": "r²SCAN, from the harmonic vibrations at Γ and the Born charges", "program": "dft", "known_error": "In our tests of r²SCAN on 200 measured infrared and Raman lines of 41 crystals, half of the frequencies were within 1.6% and nine in ten within 7%, soft ones worst, but no intensity was compared with a measurement."}, "notes": ["By symmetry, the optical modes are 10Ag + 8Bg, seen in Raman spectra alone; and 7Au + 8Bu, seen in infrared spectra alone.", "The lines are at their harmonic, transverse frequencies. Stability away from Γ wasn't calculated. Only some are described one by one, mostly the strongest. Intensities are areas, averaged over directions and for a mole of the formula as it's written. A relative one has the largest as 100, and is null where symmetry forbids the line. Brackets give the direction of the field that is absorbed. Only the main shares of the kinetic energy are given. A line with no motion named may still stretch bonds.", "The remaining notes are on the crystal's structure and ground state.", "r²SCAN puts Cu's and Ag's filled d levels too high, so such a compound's gap is typically 0.8 to 1.5 eV too narrow, and can close."], "caution": "Some of these results are doubtful; see the notes after them.", "values": {"infrared_active_lines": 15, "strongest_line_cm-1": 1408, "its_intensity_km_per_mol": 1694, "total_intensity_km_per_mol": 3494, "highest_polar_longitudinal_frequency_cm-1": 1497, "lines": [{"frequency_cm-1": 17, "symmetry": "Au (∥ b)", "relative_intensity": 0, "raman_active": false, "kinetic_energy": "Ag 97%"}, {"frequency_cm-1": 68, "symmetry": "Bu (⊥ b)", "relative_intensity": 5, "raman_active": false, "kinetic_energy": "O 58%, Ag 28%", "motion": "shifts CO₃ groups"}, {"frequency_cm-1": 108, "symmetry": "Bu (⊥ b)", "relative_intensity": 3, "raman_active": false, "kinetic_energy": "Ag 74%, O 21%"}, {"frequency_cm-1": 249, "symmetry": "Bu (⊥ b)", "relative_intensity": 10, "raman_active": false, "kinetic_energy": "O 49%, Ag 40%", "motion": "shifts CO₃ groups"}, {"frequency_cm-1": 276, "symmetry": "Au (∥ b)", "relative_intensity": 4, "raman_active": false, "kinetic_energy": "O 77%, Ag 17%", "motion": "stretches Ag–O"}, {"frequency_cm-1": 292, "symmetry": "Au (∥ b)", "relative_intensity": 8, "raman_active": false, "kinetic_energy": "O 79%", "motion": "stretches Ag–O"}, {"frequency_cm-1": 787, "symmetry": "Bu (⊥ b)", "relative_intensity": 3, "raman_active": false, "kinetic_energy": "C 80%, O 20%", "motion": "bends CO₃ groups"}, {"frequency_cm-1": 1340, "symmetry": "Bu (⊥ b)", "relative_intensity": 71, "raman_active": false, "kinetic_energy": "C 74%, O 26%", "motion": "stretches C–O antisymmetrically"}, {"frequency_cm-1": 1408, "symmetry": "Au (∥ b)", "relative_intensity": 100, "raman_active": false, "kinetic_energy": "C 75%, O 25%", "motion": "stretches C–O antisymmetrically"}, {"frequency_cm-1": 1514, "symmetry": "Bg", "relative_intensity": null, "raman_active": true, "kinetic_energy": "C 71%, O 29%", "motion": "stretches C–O antisymmetrically"}], "all_absorbing_lines_cm-1": [17, 50, 68, 108, 124, 138, 249, 276, 292, 715, 718, 787, 1085, 1340, 1408], "their_relative_intensities": [0, 0, 5, 3, 0, 0, 10, 4, 8, 1, 0, 3, 1, 71, 100]}, "structure": {"cell": {"a": 3.181, "b": 9.642, "c": 4.904, "beta": 93.62}, "sites": [["Ag", "4f", 0.236, 0.0716, 0.2007], ["C", "2e", 0.797, 0.25, 0.7148], ["O", "2e", 0.9738, 0.25, 0.9603], ["O", "4f", 0.2906, 0.6348, 0.4068]], "relaxed_in": "r²SCAN", "starting_structure": "a measured one from the Crystallography Open Database"}, "ground_state": {"method": "r²SCAN", "program": "dft", "energy_above_hull_meV_per_atom": 0, "magnetic_order": "none"}, "notes_on_the_results": {"notes": ["The Born charges, as means over directions and each element's atoms, are 1.35 for Ag, 2.16 for C and −1.62 for O.", "The lowest vibration at Γ, at 17 cm⁻¹, is too near zero to tell whether the crystal would distort."]}, "run_times": {"this_property": ["r²SCAN DFPT Γ-point phonons, permittivity and Born charges with their ground state (12 atoms, 96 k-points, 384-point k-mesh for the field's response in a reduced basis): 5.2 min on 16 vCPUs (Intel Xeon)."]}}